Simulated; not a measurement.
{"film": "amorphous Ga–Zn oxide (Ga:Zn = 1:2)", "defect": "an oxygen vacancy", "method": "Plane-wave PAW DFT in VASP 6.6.1, with the potentials In_d, Ga_d_GW, Zn, O and H, at 450 eV, in a periodic amorphous cell of about 72 metal atoms, made self-consistent at the one k-point (¼, ¼, ¼). Each run begins with a rough one in PBEsol, which in a charged cell gives a BRMIX warning, as it starts from neutral atoms. Every run is a single point at a structure that r²SCAN relaxed in our DFT code, in a cell that a learned potential had quenched. A defect's structure is a minimum from a search about one site. It needn't be the lowest there, nor its charge the stable one. The cell has one defect for about 100 O, and a uniform background cancels any charge. Its O are matched to the perfect film's by the least movement, which also names any vacant site, and a distance from the defect is from the nearest of that site and its H. r²SCAN and LAK are meta-GGAs, and HSE06 is a screened hybrid. A shift is a core electron's binding energy, as XPS sees it, less its element's mean in the perfect cell. An initial-state shift has no hole, and is that of the depth of r²SCAN's 1s level, for the metals too. A shift with the hole comes from the cost in total energy of taking an electron from one atom's O 1s, In 3d, Ga 2p or Zn 2p shell and out of the cell, while the valence electrons relax, without spin, and the atoms and the other core electrons are held. That cost less the 1s level's depth is set against its mean over eight O, or two atoms of that metal, drawn at random from the perfect cell, and the difference is added to the initial-state shift. A defect's cell is aligned with the perfect one on the levels of the half of the atoms that lie furthest from the defect. The atoms described are any hydroxyl's O, the nearest metal to any H on metal and, where electrons are trapped, the nearby metal or pair of metals whose spheres gain most s electrons in r²SCAN. Beside an H, those must also match the metals that hold the electrons in our DFT code. If that leaves no O or no metal, the most changed one is added, which is that within 4 Å whose 1s level the defect moves most, up or down. In, Ga and Zn count as bonded to O within 2.65, 2.35 and 2.5 Å, and to H within 2.45, 2.2 and 2.25, and H to O within 1.3.", "film's_making": "The film is modelled by 7 cubic, periodic and stoichiometric cells of 156 atoms, with no surface and no hydrogen of their own. A learned potential cooled each from a melt, at 30 K/ps from 1,900 to 700 K, at no pressure. Most compositions were cooled more slowly, but those like this one then tend to crystallise. 1 more of this film's cells was dropped for beginning to crystallise. r²SCAN relaxed the cells to zero pressure, though a cube keeps a shear stress of about 1 GPa, and aged them: it put a vacancy (neutral, and +2) or a proton at each O, or a hydride beside each metal atom, relaxed, undid that and relaxed again, and kept any form that was over 0.04 eV lower with no O–O or metal–metal bond. A wider search can still find lower ones. A sputtered or ALD film isn't made so, and its structure may differ.", "known_errors": "An initial-state shift can have the wrong sign beside a defect: in our first 450 or so defects, r²SCAN's hole added 0.4 to 1.0 eV at a hydroxyl, and took 0.3 to 1.0 eV from a metal with trapped electrons, 0.2 ± 0.1 from a hydride's metal and 0.1 ± 0.2 from an O beside a vacancy. Beside a charged defect that was alone, with no free carriers, the shifts would be roughly 0.2 eV higher for each positive charge and lower for each negative one, which can be 100% of them, and that isn't added. The few drawn atoms leave the zero of the shifts with a hole unsure by about 0.04 eV, or 8% of a shift of 0.5 eV. In five defects' cells, a cutoff of 600 eV or four k-points moved r²SCAN's shifts by at most 0.01 eV, or 2% of their mean size. Between gases, such shifts were within about 5% of those of PySCF with all electrons, though each metal had only two or three gases. No larger cell was tried, and no second code has repeated a film.", "lab_check": "Against hydroxyls' measured O 1s shifts in eight crystalline hydroxides and oxyhydroxides, r²SCAN's were 14% (0.16 eV) off on average, mostly too small, which passes our bar of 25%. LAK's and HSE06's were 12% off. In amorphous InGaZnO₄, ZnGa₂O₄ and ZnAl₂O₄, seven separations of O 1s from a metal's line, less the same in that metal's own oxide, were 92% (0.23 eV) off in r²SCAN, which misses that bar, though the sources themselves scatter by 0.1 to 0.3 eV. The shifts of metal–metal bonds in GaSe and InSe had the right sign and were 33% too small, but are too few for a test. No shift at a vacancy or a hydride was checked.", "series": "XPS shifts: oxygen vacancies in amorphous Ga–Zn oxide (Ga:Zn = 1:2)", "cell": {"name": "cell 3, site 113", "atoms_with_no_defect": "Ga24 Zn48 O84", "side_Å": 12.61, "film's_density_g/cm³": 5.14}, "charge": "+2", "metals_about_the_vacant_site_in_the_perfect_film": "GaZn3", "atoms_within_4_Å_of_the_defect_or_described_below,_by_their_numbers_in_this_cell,_xyz_in_Å": "the vacant site: 0.00 0.00 0.00; Zn 36: -0.98 -2.24 -0.45; O 138: 0.67 -2.13 -1.26; Zn 54: -0.85 -0.43 2.57; Zn 63: 2.27 1.39 -0.71; O 102: -1.44 1.38 1.97; O 91: 1.01 1.62 -2.16; Zn 30: 2.26 -1.78 -0.32; O 134: 1.31 2.17 1.42; O 108: -2.49 -1.32 -1.06; Ga 0: -0.63 2.35 -1.83; O 118: 3.08 -0.09 0.06; Ga 19: -0.44 2.78 1.44; O 129: -2.10 1.31 -2.28; O 82: -0.81 3.29 -0.27; O 125: -2.54 -1.01 2.13; Ga 12: -2.20 -0.57 -2.70; O 145: 0.68 -0.34 3.51; O 83: 2.11 -2.53 1.52; Zn 58: 2.10 1.13 2.82; Ga 22: -3.15 0.72 2.02; O 139: -1.36 -3.42 1.00; O 106: -0.68 -0.79 -3.74; Zn 25: 0.50 -3.55 1.68", "about_this_form": ["The film doesn't go back once this defect is undone, so its changes include a lasting rearrangement."], "atoms": [{"line": "O 1s of atom 145", "is": "the most changed O within 4 Å", "neighbours_(and_how_many_O_each_metal_has)": "Zn at 1.80 Å (3 O), Ga at 1.89 Å (4 O), Zn at 1.99 Å (5 O), Zn at 2.16 Å (4 O)", "from_the_defect_Å": 3.59, "in_the_perfect_film": "Ga at 1.83 Å (4 O), Zn at 1.84 Å (4 O), Zn at 1.94 Å (5 O)", "moved_from_there_Å": 0.35, "initial-state_shift_in_r²SCAN_eV": -0.01, "of_which_the_change_from_the_perfect_film_eV": 0.55, "shift_with_the_hole_eV": {"r²SCAN": 0.01, "LAK": -0.01, "HSE06": -0.01}}, {"line": "Zn 2p of atom 30", "is": "the most changed metal within 4 Å", "neighbours": "O at 1.88, 1.92, 1.99 and 2.04 Å; nearest metal Zn at 2.94 Å", "from_the_defect_Å": 2.89, "in_the_perfect_film": "O at 1.90, 1.91, 1.95 and 2.09 Å; nearest metal Zn at 2.95 Å", "moved_from_there_Å": 0.81, "initial-state_shift_in_r²SCAN_eV": -0.95, "of_which_the_change_from_the_perfect_film_eV": -0.59, "shift_with_the_hole_eV": {"r²SCAN": -1.01, "LAK": -1.04, "HSE06": -1.05}}], "other_atoms_within_4_Å": {"columns": "the atom (and its neighbours), its distance from the defect in Å, its initial-state shift in r²SCAN, and the change in that from the perfect film, in eV", "rows": ["Zn 36 (3 O, was 4 O) 2.49 0.10 -0.14", "O 138 (Zn3, was GaZn2) 2.56 -0.80 -0.39", "Zn 54 (3 O, was 4 O) 2.74 0.82 0.52", "Zn 63 (4 O) 2.76 0.00 -0.34", "O 102 (Ga2Zn) 2.81 -0.40 -0.19", "O 91 (GaZn3) 2.88 -0.05 -0.22", "O 134 (GaZn3) 2.90 0.09 -0.05", "O 108 (GaZn2, was GaZn3) 3.01 -0.37 -0.37", "Ga 0 (4 O) 3.05 0.04 -0.42", "O 118 (Zn3) 3.08 -0.96 -0.23", "Ga 19 (4 O) 3.16 -0.40 -0.43", "O 129 (Ga3) 3.36 0.72 -0.19", "O 82 (Ga2Zn) 3.40 -0.36 -0.46", "O 125 (GaZn2) 3.47 -0.26 0.03", "Ga 12 (4 O) 3.53 -0.02 -0.09", "O 83 (Zn4) 3.63 -0.47 -0.48", "Zn 58 (4 O) 3.69 -0.07 -0.20", "Ga 22 (4 O) 3.81 -0.23 0.08", "O 139 (Zn4) 3.81 -0.04 0.09", "O 106 (GaZn3) 3.89 0.15 -0.13", "Zn 25 (4 O) 3.96 -0.26 -0.14"]}, "initial-state_shifts_in_r²SCAN_of_the_cell's_83_O": {"mean_change_from_the_perfect_film_of_the_13_within_4_Å_eV": -0.16, "greatest_eV": {"here": 1.24, "at_the_same_sites_in_the_perfect_film": 0.91}, "number_over_+0.8_eV": {"here": 1, "at_the_same_sites_in_the_perfect_film": 3}}, "rough_addition_to_the_shifts_beside_the_defect_if_it_were_alone,_with_no_background_or_free_carriers,_as_a_point_charge_in_the_film's_calculated_static_permittivity_eV": 0.5, "mean_seconds_for_one_hole_on_16_vCPUs,_with_the_last_two_starting_from_r²SCAN's_orbitals": {"the start in PBEsol": 239, "r²SCAN": 272, "LAK": 273, "HSE06": 2146}, "run_times": ["r²SCAN ground state, with core levels and field gradients, in VASP, 2 runs (155 to 156 atoms): 377 to 485 s each on 16 vCPUs (AMD EPYC, Intel Xeon).", "single points with a core hole in r²SCAN, then LAK, then HSE06, in VASP, 2 runs (155 atoms): 2,817 to 3,047 s each on 16 vCPUs (AMD EPYC, Intel Xeon).", "LAK ground state, with core levels and field gradients, in VASP (155 atoms): 590 s on 16 vCPUs (Intel Xeon).", "HSE06 ground state, with core levels and field gradients, in VASP (155 atoms): 3,320 s on 16 vCPUs (Intel Xeon)."]}